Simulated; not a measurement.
{"formula": "NH4Ga(NH3)F4", "space_group": "C2/m", "property": "electronic permittivity and Born charges", "method": {"name": "HSE06 perturbation theory, with the ions held, on the structure from r²SCAN+rVV10", "program": "dft", "known_error": "In our tests of HSE06 on 19 crystals without moments, the electronic permittivity was typically 2% from the measured one, and at worst 35% too low, but no tested crystal was molecular or hydrogen-bonded."}, "notes": ["The indices and the reflectance, at normal incidence, hold well below the gap and above the vibrations, and the polarisability is by Clausius and Mossotti's relation. A single permittivity is a mean over directions, and the single index and the reflectance follow from the mean electronic permittivity. The principal indices are listed lowest first, and the birefringence is their spread.", "Tensors have x along a and y in the plane of a and b, and a Born tensor is that of the atom at its site's listed position, with a row for each direction of the field. An element's sites are numbered in the structure's order.", "The remaining notes are on the crystal's structure and ground state.", "The gap in r²SCAN+rVV10 is typically 20 to 30% too narrow, by our tests."], "caution": "Some of these results are doubtful; see the notes after them.", "structure": {"cell": {"a": 10.139, "b": 6.488, "c": 7.386, "beta": 115.85}, "sites": [["Ga", "2a", 0, 0, 0], ["Ga", "2c", 0, 0, 0.5], ["N", "4i", 0.2115, 0, 0.0472], ["N", "4i", 0.376, 0, 0.6507], ["H", "4i", 0.2214, 0, 0.916], ["H", "4i", 0.4045, 0, 0.5351], ["H", "4i", 0.4636, 0, 0.7898], ["H", "8j", 0.1868, 0.3731, 0.3589], ["H", "8j", 0.2353, 0.3741, 0.8701], ["F", "4g", 0, 0.2862, 0], ["F", "4i", 0.0777, 0, 0.3018], ["F", "8j", 0.1355, 0.2061, 0.6455]], "relaxed_in": "r²SCAN+rVV10", "starting_structure": "a calculated one from the Materials Project"}, "values": {"electronic_permittivity": 2.18, "refractive_index": 1.48, "principal_refractive_indices": [1.47, 1.474, 1.482], "birefringence": 0.012, "reflectance_below_the_gap": 0.037, "electronic_polarisability_Å3_per_formula_unit": 7.35, "electronic_permittivity_tensor": [[2.18, 0, 0.01], [0, 2.16, 0], [0.01, 0, 2.19]], "born_charges_e": [{"site": "Ga1", "mean": 2.95, "tensor": [[2.96, 0, -0.19], [0, 2.85, 0], [0.07, 0, 3.04]]}, {"site": "Ga2", "mean": 3.06, "tensor": [[3.05, 0, 0.08], [0, 2.87, 0], [-0.14, 0, 3.25]]}, {"site": "N1", "mean": -0.84, "tensor": [[-0.97, 0, -0.08], [0, -0.75, 0], [-0.11, 0, -0.8]]}, {"site": "N2", "mean": -0.51, "tensor": [[-0.54, 0, -0.03], [0, -0.52, 0], [-0.05, 0, -0.48]]}, {"site": "H1", "mean": 0.34, "tensor": [[0.24, 0, -0.03], [0, 0.29, 0], [0.05, 0, 0.47]]}, {"site": "H2", "mean": 0.39, "tensor": [[0.32, 0, -0.04], [0, 0.46, 0], [-0.06, 0, 0.38]]}, {"site": "H3", "mean": 0.5, "tensor": [[0.31, 0, 0.05], [0, 0.52, 0], [0.05, 0, 0.67]]}, {"site": "H4", "mean": 0.45, "tensor": [[0.63, -0.14, 0.02], [-0.1, 0.43, 0.01], [0.03, 0.01, 0.3]]}, {"site": "H5", "mean": 0.4, "tensor": [[0.28, 0.09, 0.07], [0.01, 0.46, 0.21], [0.03, 0.2, 0.46]]}, {"site": "F1", "mean": -1.12, "tensor": [[-0.92, 0, -0.02], [0, -1.48, 0], [0, 0, -0.94]]}, {"site": "F2", "mean": -1.16, "tensor": [[-1.08, 0, 0.36], [0, -0.75, 0], [0.35, 0, -1.66]]}, {"site": "F3", "mean": -1.15, "tensor": [[-1.1, -0.22, -0.17], [-0.11, -1.2, -0.25], [-0.15, -0.2, -1.15]]}]}, "ground_state": {"method": "r²SCAN+rVV10", "program": "dft", "energy_above_hull_meV_per_atom": 5, "magnetic_order": "none"}, "notes_on_the_results": {"notes": ["The structure's stability wasn't tested in HSE06. In r²SCAN+rVV10 a vibration at Γ is imaginary, at 298i cm⁻¹."]}, "run_times": {"this_property": ["HSE06 single point (28 atoms, 16 k-points): 18 s on 16 vCPUs (Intel Xeon).", "HSE06 DFPT permittivity and Born charges with their ground state (28 atoms, 16 k-points, further k-points of its own for the field's response): 2.0 min on 16 vCPUs (Intel Xeon).", "Together these used 37 vCPU-minutes."]}}